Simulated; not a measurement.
{"formula": "CaMgPtGa2", "space_group": "Imm2", "property": "orbital make-up of the electronic states", "method": {"name": "r²SCAN, with Löwdin's projections of the states", "program": "our DFT code", "known_error": "In our tests on 61 crystals, our DFT code and VASP agreed within 0.05 eV on a centre and 1 point on a share nine times in ten, but another choice of orbitals often changes a share by 10 to 60% of itself, and typically moves a centre by 0.1 eV, or by 0.3 for an early metal's d and 0.7 for a metal's p."}, "notes": ["Our DFT code projects the states on free atoms' orbitals, made orthogonal by Löwdin's method, and our own script averages over energy, so counts and shares are approximate.", "A shell's centre is the mean energy of the middle 80% of its filled states, over all its element's atoms, and its marks are the means around their 10% and 90% points. Its count includes its share of the bonds, so a formally empty shell has one too.", "Energies are from the Fermi level, and states are counted down to −12 eV, or −17 for Ga 4s and Ga 4p. A shell may have gaps between its marks, so its centre is a mean and needn't be a level. Weight in a distant band can pull a mark far out, and the centre too.", "Densities of states are of both spins, and are converged to about 5%, except beside narrow peaks and in dips. Those at the Fermi level are averaged over about 0.1 eV, so beside a steep edge they take in its tail.", "The rest of the states lies in shells that aren't named, such as most elements' outer s, or in no orbital, as between the atoms. Most metals' empty p shells aren't projected on, so their neighbours' counts and shares take in part of that weight.", "The empty d shell of Ca is projected on for the shares, and not for the counts.", "The d shell of Ca is wide enough to take in part of the neighbours' states, so its weight at the Fermi level can be too high.", "These states are calculated without spin–orbit coupling, which would split Pt 5d."], "values": {"filled_shells": {"Pt 5d": {"electrons_per_atom": 9.2, "centre_eV": -3.43, "lower_mark_eV": -4.4, "upper_mark_eV": -2.2}, "Ga 4s": {"electrons_per_atom": 1.4, "centre_eV": -6.42, "lower_mark_eV": -8.8, "upper_mark_eV": -1.9}, "Ga 4p": {"electrons_per_atom": 2.7, "centre_eV": -2.76, "lower_mark_eV": -6.5, "upper_mark_eV": -0.4}}, "states_at_the_fermi_level_per_eV_per_atom": 0.51, "mean_states_per_eV_per_atom_in_ranges_from_the_fermi_level": {"−1.5 to 0 eV": 0.43, "−0.3 to 0 eV": 0.48, "0 to 0.3 eV": 0.48, "0 to 1.5 eV": 0.35}, "shares_at_the_fermi_level_percent": {"Ga 4p": 50, "Ca 3d": 19, "Pt 5d": 11, "Ga 4s": 5, "the rest": 16}, "states_at_the_fermi_level_per_eV_per_atom_of_its_element": {"Ca 3d": 0.47, "Pt 5d": 0.28, "Ga 4s": 0.059, "Ga 4p": 0.63}}, "structure": {"cell": {"a": 4.222, "b": 4.185, "c": 11.391}, "sites": [["Ca", "2a", 0, 0, 0], ["Mg", "2b", 0, 0.5, 0.2421], ["Pt", "2a", 0, 0, 0.6089], ["Ga", "2a", 0, 0, 0.3931], ["Ga", "2b", 0, 0.5, 0.7438]], "relaxed_in": "r²SCAN", "starting_structure": "a calculated one from the Alexandria database"}, "ground_state": {"method": "r²SCAN", "program": "our DFT code", "energy_above_hull_meV_per_atom": 73, "magnetic_order": "none"}, "notes_on_the_results": {"notes": ["Within 1.5 eV of the Fermi level the density of states, per eV and atom and averaged over about 0.1 eV, is highest (0.51) at −0.05 eV. It stays above half of that from −2.08 to +1.18 eV, which reaches beyond those 1.5 eV. Within 1.5 eV of the Fermi level it is lowest (0.23) at +1.35 eV."]}, "run_times": {"this_property": ["Our DFT code, r²SCAN single point with density of states, 2 runs (5 atoms, 9×9×9 k-mesh, 17×17×17 k-mesh for the density of states): 29 to 31 s each on 16 vCPUs (AMD EPYC).", "Of these, the runs added for the analysis of the shells (methods run: r²SCAN) used 7.7 vCPU-minutes.", "Of these, the runs added for the analysis of the Fermi level (methods run: r²SCAN) used 8.3 vCPU-minutes.", "A calculation may also rest on runs that weren't added for it."]}}